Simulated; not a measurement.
{"formula": "RbMnF4·H2O", "space_group": "C2/c", "property": "phonon spectrum", "method": {"name": "harmonic phonons by finite displacements in r²SCAN+U", "program": "The DFT code for the forces and phonopy 4.13 for the interpolation, with our own scripts for the force constants and sums", "known_error": "In our tests of r²SCAN on magnetic insulators, mostly with a U, the highest optical frequency at Γ, without any longitudinal shift, was typically 1% from the measured one and at worst 35% (17 crystals), and the entropy, which lacks the spins' part, up to 22% too low (4)."}, "notes": ["The force constants are from frozen waves at 6 distinct wavevectors, on a superlattice that is at least 13 Å across.", "The LO–TO splitting is from Born charges and ε∞ found by perturbation theory with PBEsol+U, on the crystal as relaxed in PBEsol+U, with a U of 3.9 eV on Mn, so the longitudinal modes and the highest frequency are less sure than the rest.", "The optical frequencies at Γ are without the shift of the longitudinal modes.", "The sums over the modes are given whether or not the crystal survives to each temperature, and leave out anharmonicity, thermal expansion and the spins' part.", "The forces are those of its calculated ferrimagnetic order at 0 K.", "An instability between the calculated wavevectors could be missed, as could a weak one to a uniform strain.", "The Debye temperature is that of a Debye spectrum with the same mean frequency, and can lie far from the usual one, which rests on the sound waves.", "The dispersion's lines are in the reciprocal axes of the conventional cell, and run from Γ up to the wave that doubles the primitive cell. A point with * is interpolated, which is least sure for the lowest branches, and can make a real mode imaginary. At ζ = 0 the longitudinal modes have their shift for that direction. Only the lowest and the highest modes are listed, and … stands for the rest.", "Wavevectors q are in the reciprocal axes of the conventional cell.", "The remaining notes are on the crystal's structure and ground state.", "In our tests on five chlorides and bromides, the gap in r²SCAN with a U was up to 1.5 eV too narrow. We have tested no fluoride, whose gap may be several eV too narrow.", "r²SCAN+U can choose the wrong magnetic order, or give one to a crystal that really has none."], "values": {"has_imaginary_modes": false, "highest_frequency_cm-1": 3641, "optical_frequencies_at_gamma_cm-1": [44, 46, 53, 53, 57, 58, 68, 73, 74, 79, 81, 83, 89, 89, 92, 94, 95, 95, 96, 103, 107, 112, 116, 125, 128, 132, 142, 151, 160, 165, 168, 170, 176, 178, 181, 194, 200, 202, 208, 212, 214, 219, 226, 229, 230, 243, 247, 250, 250, 257, 262, 272, 273, 276, 278, 283, 285, 288, 298, 298, 306, 306, 316, 355, 370, 391, 392, 402, 405, 450, 453, 467, 472, 520, 523, 554, 562, 562, 569, 572, 574, 588, 596, 611, 623, 713, 731, 736, 738, 768, 769, 782, 793, 1628, 1630, 1635, 1638, 3527, 3530, 3534, 3536, 3585, 3585, 3586, 3588], "highest_longitudinal_frequency_at_gamma_cm-1": 3641, "frequencies_at_zone_boundary_cm-1": {"q = (0, 0, 1/2)": [27, 27, 30, 30, 53, 53, 55, 55, 66, 66, 72, 72, 79, 79, 83, 83, 89, 89, 91, 91, 100, 100, 108, 108, 114, 114, 128, 128, 136, 136, 158, 158, 164, 164, 175, 175, 179, 179, 199, 199, 208, 208, 213, 213, 222, 222, 232, 232, 242, 242, 250, 250, 270, 270, 274, 274, 276, 276, 288, 288, 296, 296, 298, 298, 322, 322, 371, 371, 392, 392, 405, 405, 456, 456, 469, 469, 522, 522, 559, 559, 565, 565, 573, 573, 597, 597, 618, 618, 723, 723, 738, 738, 775, 775, 792, 792, 1630, 1630, 1637, 1637, 3529, 3529, 3535, 3535, 3585, 3585, 3589, 3589], "q = (1/2, 1/2, 1/2)": [32, 39, 43, 47, 51, 58, 62, 62, 69, 69, 70, 73, 76, 78, 81, 83, 86, 90, 96, 97, 101, 102, 108, 110, 113, 118, 127, 128, 136, 142, 149, 157, 165, 169, 171, 174, 177, 185, 192, 201, 210, 212, 214, 218, 224, 225, 230, 235, 242, 245, 250, 252, 258, 261, 268, 271, 272, 279, 280, 283, 290, 292, 297, 303, 309, 312, 351, 362, 389, 390, 410, 413, 450, 454, 500, 504, 511, 513, 547, 556, 557, 561, 579, 583, 594, 602, 634, 638, 727, 730, 742, 749, 767, 768, 784, 787, 1631, 1632, 1634, 1636, 3527, 3531, 3534, 3541, 3585, 3588, 3592, 3594], "q = (1, 0, 0)": [34, 44, 45, 47, 49, 55, 58, 65, 66, 68, 74, 76, 79, 80, 84, 87, 87, 87, 94, 99, 101, 103, 106, 107, 116, 119, 127, 139, 140, 141, 148, 151, 160, 166, 167, 174, 178, 189, 190, 203, 217, 218, 219, 223, 224, 225, 230, 238, 241, 246, 247, 249, 257, 260, 261, 272, 275, 275, 276, 283, 287, 291, 302, 307, 309, 314, 359, 361, 393, 395, 402, 402, 445, 458, 490, 520, 538, 543, 546, 560, 560, 569, 578, 579, 593, 608, 616, 625, 712, 730, 738, 748, 768, 769, 781, 793, 1629, 1631, 1633, 1639, 3527, 3532, 3536, 3537, 3583, 3583, 3600, 3619], "q = (1/2, 1/2, 0)": [37, 40, 42, 45, 55, 56, 63, 63, 66, 67, 69, 73, 75, 80, 82, 86, 91, 93, 93, 97, 97, 102, 108, 112, 114, 114, 121, 129, 132, 143, 155, 157, 165, 166, 170, 172, 179, 181, 199, 201, 211, 211, 212, 218, 225, 226, 230, 235, 243, 245, 250, 250, 260, 265, 271, 271, 272, 275, 278, 280, 286, 289, 303, 303, 310, 311, 356, 357, 390, 390, 409, 414, 450, 453, 501, 502, 512, 513, 552, 553, 557, 557, 580, 582, 597, 600, 636, 641, 726, 729, 744, 746, 766, 766, 786, 787, 1632, 1633, 1634, 1635, 3528, 3529, 3535, 3540, 3586, 3587, 3592, 3594], "q = (1, 0, 1/2)": [42, 42, 45, 45, 54, 54, 63, 63, 65, 65, 72, 72, 76, 76, 88, 88, 91, 91, 96, 96, 100, 100, 104, 104, 122, 122, 130, 130, 139, 139, 155, 155, 161, 161, 171, 171, 182, 182, 196, 196, 216, 216, 222, 222, 223, 223, 235, 235, 246, 246, 248, 248, 258, 258, 270, 270, 272, 272, 280, 280, 288, 288, 301, 301, 312, 312, 360, 360, 395, 395, 401, 401, 450, 450, 507, 507, 540, 540, 554, 554, 560, 560, 578, 578, 600, 600, 621, 621, 721, 721, 742, 742, 776, 776, 783, 783, 1630, 1630, 1636, 1636, 3529, 3529, 3537, 3537, 3583, 3583, 3608, 3608]}, "dispersion_cm-1": {"(ζ, 0, 0)": {"ζ = 0": [0, 0, 0, 44, 46, 53, 53, 58, 59, 68, 73, 74, 79, 81, 83, 89, 89, "…", 3536, 3585, 3585, 3588, 3642], "ζ = 1/2*": [22, 26, 46, 49, 49, 56, 56, 58, 59, 69, 71, 76, 80, 82, 82, "…", 3536, 3584, 3584, 3594, 3631], "ζ = 1": [34, 44, 45, 47, 49, 55, 58, 65, 66, 68, 74, 76, 79, 80, 84, "…", 3537, 3583, 3583, 3600, 3619]}, "(0, ζ, 0)": {"ζ = 0": [0, 0, 0, 44, 46, 53, 53, 57, 59, 68, 73, 74, 80, 81, 83, 89, 92, "…", 3549, 3585, 3586, 3586, 3588], "ζ = 1/2*": [38, 40, 43, 45, 49, 58, 62, 63, 67, 67, 72, 75, 77, 79, 81, "…", 3542, 3586, 3586, 3591, 3594], "ζ = 1": [34, 44, 45, 47, 49, 55, 58, 65, 66, 68, 74, 76, 79, 80, 84, "…", 3537, 3583, 3583, 3600, 3619]}, "(0, 0, ζ)": {"ζ = 0": [0, 0, 0, 44, 46, 53, 53, 59, 63, 68, 73, 74, 79, 83, 83, 89, 89, "…", 3536, 3585, 3585, 3588, 3593], "ζ = 1/4*": [13, 16, 29, 40, 41, 49, 58, 60, 66, 68, 73, 76, 77, 81, 82, "…", 3536, 3585, 3585, 3588, 3592], "ζ = 1/2": [27, 27, 30, 30, 53, 53, 55, 55, 66, 66, 72, 72, 79, 79, 83, 83, 89, 89, 91, 91, 100, 100, 108, 108, 114, 114, 128, 128, 136, 136, "…", 1637, 1637, 3529, 3529, 3535, 3535, 3585, 3585, 3589, 3589]}}, "density_of_states": {"bin_width_cm-1": 200, "percent_of_modes": [36, 28, 15, 10, 0, 0, 0, 0, 4, 0, 0, 0, 0, 0, 0, 0, 0, 7, 0]}, "mean_frequency_cm-1": 585, "mean_frequency_by_element_cm-1": {"Rb": 78, "Mn": 295, "O": 398, "H": 1701, "F": 273}, "debye_temperature_of_the_mean_frequency_K": 1123, "widest_gap_cm-1": 1886, "branch_groups": [{"branches": 66, "range_cm-1": [0, 343], "kinetic_energy_percent": {"F": 54, "Rb": 18, "O": 14, "Mn": 12}}, {"branches": 2, "range_cm-1": [350, 375], "kinetic_energy_percent": {"O": 47, "Mn": 31, "F": 17}}, {"branches": 4, "range_cm-1": [389, 414], "kinetic_energy_percent": {"F": 78, "O": 17}}, {"branches": 2, "range_cm-1": [445, 458], "kinetic_energy_percent": {"F": 60, "Mn": 29}}, {"branches": 14, "range_cm-1": [467, 641], "kinetic_energy_percent": {"F": 53, "H": 26, "Mn": 19}}, {"branches": 4, "range_cm-1": [712, 750], "kinetic_energy_percent": {"H": 89}}, {"branches": 4, "range_cm-1": [765, 796], "kinetic_energy_percent": {"H": 92}}, {"branches": 4, "range_cm-1": [1628, 1639], "kinetic_energy_percent": {"H": 93}}, {"branches": 4, "range_cm-1": [3525, 3549], "kinetic_energy_percent": {"H": 96}}, {"branches": 4, "range_cm-1": [3583, 3641], "kinetic_energy_percent": {"H": 93}}], "zero_point_energy_meV_per_atom": 108.8, "vibrational_free_energy_meV_per_atom": {"50 K": 108, "100 K": 105, "200 K": 92, "298 K": 72, "600 K": -26, "1000 K": -206}, "vibrational_entropy_J_per_K_mol_atoms": {"50 K": 3.0, "100 K": 8.1, "200 K": 16.8, "298 K": 23.6, "600 K": 37.4, "1000 K": 48.6}, "isochoric_heat_capacity_J_per_K_mol_atoms": {"50 K": 5.0, "100 K": 9.9, "200 K": 15.4, "298 K": 18.1, "600 K": 21.2, "1000 K": 22.6}, "isochoric_specific_heat_at_298_K_J_per_g_K": 0.696, "mean_on_site_force_constant_N_per_m": {"Rb": 37, "Mn": 414, "O": 581, "H": 275, "F": 114}, "rms_displacement_along_one_axis_at_298_K_Å": {"Rb": 0.156, "Mn": 0.115, "O": 0.155, "H": 0.2, "F": 0.156}, "rms_displacement_along_one_axis_at_0_K_Å": {"Rb": 0.055, "Mn": 0.045, "O": 0.076, "H": 0.145, "F": 0.072}, "rms_displacement_by_axis_at_298_K_Å": {"Rb": {"a": 0.155, "b": 0.152, "c": 0.167}, "Mn": {"a": 0.104, "b": 0.119, "c": 0.127}, "O": {"a": 0.139, "b": 0.177, "c": 0.15}, "H": {"a": 0.184, "b": 0.222, "c": 0.197}, "F": {"a": 0.141, "b": 0.16, "c": 0.171}}}, "structure": {"cell": {"a": 13.771, "b": 6.502, "c": 10.484, "beta": 103.27}, "sites": [["Rb", "8f", 0.0787, 0.2409, 0.4355], ["Mn", "4c", 0.25, 0.25, 0], ["Mn", "4e", 0, 0.7459, 0.25], ["O", "8f", 0.2365, 0.3232, 0.198], ["H", "8f", 0.1819, 0.4174, 0.2008], ["H", "8f", 0.2039, 0.1127, 0.7486], ["F", "8f", 0.0701, 0.4578, 0.6853], ["F", "8f", 0.073, 0.0518, 0.6899], ["F", "8f", 0.1046, 0.2457, 0.9383], ["F", "8f", 0.2503, 0.0216, 0.5381]], "relaxed_in": "r²SCAN+U (U = 1.7 eV on Mn)", "starting_structure": "a calculated one from the Materials Project"}, "ground_state": {"method": "r²SCAN+U", "program": "dft", "energy_above_hull_meV_per_atom": 0, "magnetic_order": "ferrimagnetic"}, "notes_on_the_results": {"notes": ["The zone's boundary is listed only where a wave doubles the cell. The softest mode there has 41% of its kinetic energy on Rb, 34% on F and 19% on Mn, and moves the atoms mostly along b.", "The remaining notes are on the crystal's structure and ground state.", "Its opposed Mn moments are equal, as in an antiferromagnet, and it counts as ferrimagnetic only because no symmetry relates their sites."]}, "run_times": {"this_property": ["r²SCAN+U single point, 253 runs (spin-polarised): from 28 s (36 atoms, 64 k-points) to 5.2 min (72 atoms, 32 k-points) on 16 vCPUs, summing to 7.8 h.", "PBEsol+U single point, 2 runs (36 atoms, 24 k-points, spin-polarised): 23 to 25 s each on 4 vCPUs (AMD EPYC).", "PBEsol+U single point (36 atoms, 100 k-points, spin-polarised): 21 s on 16 vCPUs (AMD EPYC).", "PBEsol+U search for the lowest filling of the orbitals (36 atoms, 9 k-points, spin-polarised, light settings): 19 s on 4 vCPUs (AMD EPYC).", "PBEsol+U relaxation (36 atoms, 24 k-points, spin-polarised, 11 steps): 32 s on 16 vCPUs (AMD EPYC).", "PBEsol+U single point with band energies, 2 runs (36 atoms, 100 k-points, spin-polarised): 32 s (bands at 34 k-points) and 39 s (bands at 51 k-points) on 16 vCPUs (AMD EPYC).", "PBEsol+U DFPT permittivity and Born charges with their ground state (36 atoms, 30 k-points, further k-points of its own for the field's response, spin-polarised): 49 s on 16 vCPUs (AMD EPYC).", "phonopy, phonon spectrum and thermal properties from given force constants (36 atoms): 18 s on 4 vCPUs (AMD EPYC).", "phonopy, phonon density of states from given force constants (36 atoms): 7 s on 4 vCPUs (AMD EPYC).", "phonopy, phonon dispersion from given force constants (36 atoms): 2 s on 4 vCPUs (AMD EPYC).", "Together these used 125 vCPU-hours."]}}